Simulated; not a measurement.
{"formula": "NaLiCdBr4", "space_group": "Imma", "property": "Bader charges", "method": {"name": "r²SCAN+rVV10, with Bader's analysis of the density", "program": "our DFT code", "known_error": "In our tests on over 100 crystals, our DFT code's and VASP's mean charges of an element differed by 0.01 e in the median, and by about 0.3 e at most, in perchlorates, where our DFT code's match a calculation with all the electrons."}, "notes": ["Sites are numbered by element in the order of the structure's list, and are given only where an element's atoms differ by 0.05 e or more.", "A Bader charge is not an oxidation state: in a salt it's usually smaller, and in an alloy it also counts how the atoms share the space.", "Our own script averages the atoms' charges, and gives any maximum of the density on a bond between two like atoms of a non-metal or metalloid to those atoms.", "The remaining notes are on the crystal's structure and ground state.", "The gap of a halide in r²SCAN+rVV10 is typically 25 to 35% too narrow, by our tests."], "structure": {"cell": {"a": 8.073, "b": 8.211, "c": 11.433}, "sites": [["Na", "4c", 0.25, 0.25, 0.25], ["Li", "4e", 0, 0.25, 0.6402], ["Cd", "4a", 0, 0, 0], ["Br", "8h", 0, 0.0029, 0.2382], ["Br", "8i", 0.2413, 0.25, 0.9965]], "relaxed_in": "r²SCAN+rVV10", "starting_structure": "a calculated one from the Alexandria database"}, "values": {"mean_charges_e": {"Na": 0.86, "Li": 0.9, "Cd": 1.1, "Br": -0.72}, "charges_of_unlike_sites_e": {"Br1": -0.74, "Br2": -0.69}, "mean_basin_volumes_Å3": {"Na": 9.0, "Li": 4.0, "Cd": 17.1, "Br": 39.5}}, "ground_state": {"method": "r²SCAN+rVV10", "program": "our DFT code", "energy_above_hull_meV_per_atom": 22, "magnetic_order": "none"}, "run_times": {"this_property": ["Our DFT code, r²SCAN+rVV10 single point with Bader charges (14 atoms, 5×5×5 k-mesh): 14 s on 16 vCPUs (Intel Xeon)."]}}